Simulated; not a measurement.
{"formula": "Zr6AlSn", "space_group": "P-6m2", "property": "Mössbauer parameters", "of": {"nucleus": "119Sn"}, "method": {"name": "r²SCAN", "program": "dft", "known_error": "In our tests its isomer shifts missed 27 measured ones by 0.12 mm/s on average, and its splittings were typically a quarter off, and too large for tin(II)."}, "notes": ["The parameters are for atoms at rest. Velocities are for the γ ray of 23.87 keV. The splitting has the sign of eQVzz, for the excited level's tabulated quadrupole moment Q of −132 mb (Stone, IAEA, INDC(NDS)-0833, 2021).", "The isomer shift is against CaSnO₃ or SnO₂, from the density at the nucleus by a straight line that is fitted to the measured shifts of 27 sites. How well it ranks similar crystals hasn't been tested.", "Spin–orbit coupling is left out, which can move the gradients at and beside Sn. In our tests it moved some heavy elements' by next to nothing, and Bi's in Bi₂Se₃ by over half."], "structure": {"cell": {"a": 6.259, "c": 5.124}, "sites": [["Zr", "3j", 0.4972, 0.5028, 0], ["Zr", "3k", 0.8373, 0.1627, 0.5], ["Al", "1a", 0, 0, 0], ["Sn", "1d", "1/3", "2/3", 0.5]], "relaxed_in": "r²SCAN", "starting_structure": "a calculated one from the Alexandria database"}, "values": {"sites": {"Sn": {"isomer_shift_mm_per_s": 1.51, "quadrupole_splitting_mm_per_s": 0.02, "Vzz_1e21_V_per_m2": -0.29, "asymmetry": 0, "Vzz_axis": "along c"}}}, "ground_state": {"method": "r²SCAN", "program": "dft", "energy_above_hull_meV_per_atom": 34, "magnetic_order": "none"}, "notes_on_the_results": {"notes": ["By Löwdin's projections, Sn's valence shell holds 1.29 s and 3.14 p electrons, of which the p orbital along the axis of Vzz holds 1.05 electrons, and the two across it 1.04 each on average. These counts move charge from anions to cations, so they compare only between sites with like neighbours, and to about 0.03 electron. In our tests an imbalance of under 0.2 electron followed the gradient poorly. In a few test crystals an s electron was worth about +3.6 mm/s of shift, and a p electron −0.4.", "The remaining notes are on the crystal's structure and ground state.", "Another structure of this formula, one built by analogy with a form of Zr₆InAl, in space group P4/mmm, lies 9 meV per atom below the crystal."]}, "run_times": {"this_property": ["r²SCAN single point with electric field gradients (8 atoms, 2,704 k-points): 17 s on 16 vCPUs (AMD EPYC).", "r²SCAN single point with electric field gradients (8 atoms, 1,300 k-points): 25 s on 4 vCPUs (AMD EPYC).", "r²SCAN single point (8 atoms, 640 k-points): 24 s on 4 vCPUs (AMD EPYC).", "Together these used 7.8 vCPU-minutes."]}}